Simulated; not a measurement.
{"formula": "Ag2CdSiSe4", "space_group": "I-42m", "property": "Seebeck coefficient against doping and temperature", "of": {"carriers": "electrons"}, "method": {"name": "Boltzmann equation at a constant relaxation time, on HSE06's bands with spin–orbit coupling, as our own script fitted them to its levels and r²SCAN's", "program": "The DFT code and BoltzTraP2 26.3.1", "known_error": "In our tests on 16 doped crystals with gaps under 1 eV in r²SCAN, it missed 66 measured coefficients by 20 μV/K in the median, and nine in ten by under 70."}, "notes": ["BoltzTraP2 interpolated the bands from 161 k-points that symmetry leaves distinct, and misses further points near the edges by about 1 meV.", "Each mass is that of one parabolic band with as many electrons and the same conductivity or Seebeck coefficient.", "The values without an axis are for grains of all orientations side by side.", "While one sign of carrier conducts, the coefficient depends on how the relaxation time changes with energy, and not on its length. The second set of values has scattering in proportion to the density of states, which in doped crystals missed measurements by more, nearly always falling short, and sometimes had the wrong sign.", "The highest power factor is sought among the dopings of 10¹⁷ to 10²¹ per cm³ that give the coefficient the carriers' own sign, and leave the Fermi level within 0.5 eV of the gap.", "Doping only moves the Fermi level in the static crystal's bands, which is crude at 10²¹ per cm³. Phonon drag and polarons are left out, and whether the crystal can be so doped or so heated isn't calculated.", "The remaining notes are on the crystal's structure and ground state.", "r²SCAN+rVV10 puts Cu's and Ag's filled d levels too high, so such a compound's gap is typically 0.6 to 1.1 eV too narrow, and can close."], "caution": "Some of these results are doubtful; see the notes after them.", "structure": {"cell": {"a": 5.801, "c": 12.022}, "sites": [["Ag", "4d", 0, 0.5, 0.25], ["Cd", "2a", 0, 0, 0], ["Si", "2b", 0, 0, 0.5], ["Se", "8i", 0.2217, 0.2217, 0.3846]], "relaxed_in": "r²SCAN+rVV10", "starting_structure": "a calculated one, made by putting other elements into a structure from the Materials Project or the Crystallography Open Database and relaxing it with the learned potential PET-OMat"}, "values": {"net_doping_per_cm3": [1e+18, 1e+19, 1e+20, 1e+21], "seebeck_coefficient_microvolt_per_K": {"300 K": [-250, -91, -25, null], "600 K": [-340, -158, -49, null], "900 K": [-396, -208, -74, null]}, "seebeck_coefficient_with_scattering_by_density_of_states_microvolt_per_K": {"300 K": [-199, -57, -6, null], "600 K": [-284, -109, -14, null], "900 K": [-335, -150, -24, null]}, "seebeck_coefficient_by_axis_microvolt_per_K": {"a": {"300 K": [-249, -91, -24, null], "600 K": [-339, -158, -49, null], "900 K": [-395, -207, -74, null]}, "c": {"300 K": [-250, -92, -25, null], "600 K": [-340, -159, -49, null], "900 K": [-396, -208, -74, null]}}, "conductivity_over_relaxation_time_1e18_per_ohm_m_s": {"300 K": [0.18, 1.7, 12, null], "600 K": [0.17, 1.6, 12, null], "900 K": [0.16, 1.5, 12, null]}, "conductivity_over_relaxation_time_by_axis_1e18_per_ohm_m_s": {"a": {"300 K": [0.19, 1.8, 13, null], "600 K": [0.18, 1.7, 13, null], "900 K": [0.17, 1.6, 12, null]}, "c": {"300 K": [0.16, 1.5, 11, null], "600 K": [0.15, 1.5, 11, null], "900 K": [0.14, 1.4, 11, null]}}, "undoped_seebeck_coefficient_microvolt_per_K": {"900 K": -560}, "undoped_seebeck_coefficient_with_scattering_by_density_of_states_microvolt_per_K": {"900 K": -749}, "undoped_seebeck_coefficient_by_axis_microvolt_per_K": {"a": {"900 K": -512}, "c": {"900 K": -684}}, "undoped_conductivity_over_relaxation_time_1e18_per_ohm_m_s": {"900 K": 0.0014}, "undoped_conductivity_over_relaxation_time_by_axis_1e18_per_ohm_m_s": {"a": {"900 K": 0.0015}, "c": {"900 K": 0.0012}}, "undoped_carriers_of_each_sign_per_cm3": {"900 K": 7600000000000000.0}, "fermi_level_above_the_conduction_band_bottom_eV": {"300 K": [0.0, 0.11, 0.43, null], "600 K": [-0.07, 0.08, 0.42, null], "900 K": [-0.16, 0.04, 0.4, null]}, "conductivity_mass_in_electron_masses": {"300 K": [0.15, 0.16, 0.23, null], "600 K": [0.17, 0.17, 0.23, null], "900 K": [0.18, 0.19, 0.24, null]}, "seebeck_mass_in_electron_masses": {"300 K": [0.15, 0.15, 0.18, null], "600 K": [0.15, 0.15, 0.18, null], "900 K": [0.16, 0.16, 0.18, null]}, "highest_power_factor_over_relaxation_time_1e10_W_per_m_K2_s": {"300 K": 1.5, "600 K": 4.1, "900 K": 7.4}, "doping_at_that_power_factor_per_cm3": {"300 K": 5e+18, "600 K": 1e+19, "900 K": 3e+19}, "seebeck_coefficient_at_that_power_factor_microvolt_per_K": {"300 K": -136, "600 K": -136, "900 K": -136}, "gap_of_these_bands_eV": 1.4}, "ground_state": {"method": "r²SCAN+rVV10", "program": "dft", "energy_above_hull_meV_per_atom": 30, "magnetic_order": "none"}, "notes_on_the_results": {"notes": ["The bands are r²SCAN's, corrected by a fit to HSE06's own levels at 36 k-points. Near the edges the fit misses a point that is left out of it by about 3 meV, on average.", "The bands have a gap of 1.40 eV, against a gap of 0.82 eV in r²SCAN with spin–orbit coupling.", "Within 0.3 eV of their bottom, the conduction bands have minima at Γ (one valley).", "The undoped values hang on the gap, and the coefficient above all on the assumption that electrons and holes have the same relaxation time. At 900 K they hold only for a perfect crystal, since a real one's defects can outnumber so few carriers. At 900 K the coefficient can be tens of μV/K off, since the sums count no state over 18 kT from the Fermi level. At 300 and 600 K the gap is too wide for the sums to give them.", "A null Seebeck coefficient at one doping is where the Fermi level would lie over 0.5 eV beyond the gap, which wasn't calculated."]}, "run_times": {"this_property": ["r²SCAN single point, 2 runs (8 atoms): 7 s (75 k-points) and 10 s (200 k-points) on 4 vCPUs (Intel Xeon).", "r²SCAN single point with band energies, 2 runs (8 atoms, 147 k-points): 10 s (bands at 7 k-points) and 22 s (bands at 71 k-points) on 4 vCPUs (Intel Xeon).", "r²SCAN+SOC single point with band energies, 5 runs (8 atoms, 5×5×5 k-mesh): from 28 s (bands at 12 k-points) to 1.9 min (bands at 100 k-points) on 16 vCPUs (Intel Xeon), summing to 4.6 min.", "r²SCAN+SOC single point with band energies (8 atoms, 5×5×5 k-mesh, bands at 2 k-points): 53 s on 4 vCPUs (Intel Xeon).", "Gaussian-process model of a hybrid's correction to the bands, 3 runs: 1 to 3 s each on 4 vCPUs (AMD EPYC), summing to 6 s.", "HSE06+SOC single point with band energies, 2 runs (8 atoms, 16 k-points, light settings): 6.6 min (bands at 13 k-points) and 16 min (bands at 18 k-points) on 16 vCPUs (Intel Xeon).", "BoltzTraP2, band interpolation and Boltzmann transport (8 atoms, 8 bands, 161 irreducible k-points): 14 s on 4 vCPUs (AMD EPYC).", "BoltzTraP2, band interpolation and search for valleys (8 atoms, 8 bands, 161 irreducible k-points): 12 s on 4 vCPUs (AMD EPYC).", "Together these used 7.4 vCPU-hours."]}}